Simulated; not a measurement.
{"formula": "Co2NiPdAl4", "space_group": "R-3m", "property": "orbital make-up of the electronic states", "method": {"name": "r²SCAN, with Löwdin's projections of the states", "program": "our DFT code", "known_error": "In our tests on 61 crystals, our DFT code and VASP agreed within 0.05 eV on a centre and 1 point on a share nine times in ten, but another choice of orbitals often changes a share by 10 to 60% of itself, and typically moves a centre by 0.1 eV, or by 0.3 for an early metal's d and 0.7 for a metal's p."}, "notes": ["Our DFT code projects the states on free atoms' orbitals, made orthogonal by Löwdin's method, and our own script averages over energy, so counts and shares are approximate.", "A shell's centre is the mean energy of the middle 80% of its filled states, over all its element's atoms, and its marks are the means around their 10% and 90% points. Its count includes its share of the bonds, so a formally empty shell has one too.", "Energies are from the Fermi level, and states are counted down to −12 eV, or −17 for Al 3p. A shell may have gaps between its marks, so its centre is a mean and needn't be a level. Weight in a distant band can pull a mark far out, and the centre too.", "Densities of states are of both spins, and are converged to about 5%, except beside narrow peaks and in dips. Those at the Fermi level are averaged over about 0.1 eV, so beside a steep edge they take in its tail.", "The rest of the states lies in shells that aren't named, such as most elements' outer s, or in no orbital, as between the atoms. Most metals' empty p shells aren't projected on, so their neighbours' counts and shares take in part of that weight.", "The remaining notes are on the crystal's structure and ground state.", "r²SCAN puts the magnetic metals Cr, Fe and Co too low in energy beside many of their compounds, so one that has been made can seem unstable, most of all where that element is among its competing phases.", "r²SCAN can give a metal moments that are too large, or that the real one lacks, and can choose the wrong order."], "structure": {"cell": {"a": 4.119, "c": 20.221}, "sites": [["Co", "6c", 0, 0, 0.2507], ["Ni", "3a", 0, 0, 0], ["Pd", "3b", 0, 0, 0.5], ["Al", "6c", 0, 0, 0.1216], ["Al", "6c", 0, 0, 0.3723]], "relaxed_in": "r²SCAN", "starting_structure": "a calculated one from the Alexandria database"}, "values": {"filled_shells": {"Co 3d": {"electrons_per_atom": 8.0, "centre_eV": -2.25, "lower_mark_eV": -4.2, "upper_mark_eV": -1.1}, "Ni 3d": {"electrons_per_atom": 8.9, "centre_eV": -2.64, "lower_mark_eV": -4.2, "upper_mark_eV": -1.5}, "Pd 4d": {"electrons_per_atom": 9.3, "centre_eV": -4.75, "lower_mark_eV": -6.5, "upper_mark_eV": -2.6}, "Al 3p": {"electrons_per_atom": 2.4, "centre_eV": -4.44, "lower_mark_eV": -8.4, "upper_mark_eV": -1.2}}, "states_at_the_fermi_level_per_eV_per_atom": 0.21, "mean_states_per_eV_per_atom_in_ranges_from_the_fermi_level": {"−1.5 to 0 eV": 0.55, "−0.3 to 0 eV": 0.24, "0 to 0.3 eV": 0.19, "0 to 1.5 eV": 0.36}, "shares_at_the_fermi_level_percent": {"Al 3p": 36, "Co 3d": 32, "Ni 3d": 9, "Pd 4d": 6, "the rest": 18}, "states_at_the_fermi_level_per_eV_per_atom_of_its_element": {"Co 3d": 0.27, "Ni 3d": 0.15, "Pd 4d": 0.097, "Al 3p": 0.15}}, "ground_state": {"method": "r²SCAN", "program": "our DFT code", "energy_above_hull_meV_per_atom": 35, "magnetic_order": "ferromagnetic"}, "notes_on_the_results": {"notes": ["Within 1.5 eV of the Fermi level the density of states, per eV and atom and averaged over about 0.1 eV, is highest (1.61) at the lower end of that range. Within 1.5 eV of the Fermi level it is lowest (0.17) at +0.35 eV."]}, "run_times": {"this_property": ["Our DFT code, r²SCAN single point with density of states (8 atoms, 10×10×10 k-mesh, 19×19×19 k-mesh for the density of states, spin-polarised): 39 s on 16 vCPUs (AMD EPYC)."]}}